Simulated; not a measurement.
{"formula": "ZnScCrO4", "space_group": "Imma", "property": "lattice thermal conductivity", "of": {"temperature_K": 300}, "method": {"name": "the phonons' Boltzmann equation with three-phonon, four-phonon and isotope scattering but none by spins, and wave-like tunnelling between branches, on forces from r²SCAN+U", "program": "The DFT code, phono3py 4.13 and FourPhonon 1.3, with our own scripts for the force constants", "known_error": "In our test of r²SCAN near 300 K on 44 crystals that are bonded in three dimensions, it lay typically 13% above single crystals' measured values and 50% above polycrystals', and one in ten was off by a factor of 2. None of those was a metal or a magnet, or held hydrogen."}, "notes": ["The conductivity is a mean over directions, for the perfect lattice as it is at 0 K, whether or not that survives to this temperature.", "The force constants were fitted to the forces in 50 randomly displaced supercells, with Born charges found by perturbation theory with PBEsol+U, on the crystal as relaxed in that, with a U of 2.8 eV on Cr.", "The forces are those of the antiferromagnetic state that was calculated, at 0 K. Heat that the spins carry is left out, and so is their scattering of phonons. That scattering would lower the lattice's part, above all where the spins are disordered. In our test at 300 K, MnF₂, MnO and MnTe, and NiO and Fe₂O₃ with a U, came out at 0.7 to 1.4 times their measured conductivities, but Cr₂O₃ at 3.4 times.", "The strongest bonds set the cubic forces' share, which says little of a loosely held atom.", "The carriers' medians are weighted by the heat that each mode carries, and that of the free path needn't be the product of the other two. These medians follow whichever modes still carry the heat, so more scattering can raise them.", "Branches are counted from the lowest at each wavevector.", "The phonons' mesh has 630 wavevectors, and a listed mode's share of the heat is that of all its equivalent wavevectors together. The modes nearest Γ also stand for the longer waves that the mesh misses, so their shares, and those of the lowest frequencies, depend on the mesh.", "Tunnelling between branches is in the conductivity, and is left out of the shares of the heat and of the medians.", "The crystal is taken as perfectly ordered, and any mixing of its elements on one kind of site, as in a solid solution, would usually lower the conductivity, and greatly if their masses differ widely.", "An element's sites are numbered in the order in which the structure lists them.", "The heat capacity and the diffusivity too are the vibrations' alone.", "Wavevectors q are in the reciprocal axes of the conventional cell.", "The remaining notes are on the crystal's structure and ground state.", "In our tests on oxides, the gap in r²SCAN with a U missed measured ones by 0.5 eV on average, and was about as often too wide as too narrow.", "r²SCAN+U can choose the wrong magnetic order, or give one to a crystal that really has none."], "values": {"conductivity_W_per_m_K": 24, "conductivity_by_axis_W_per_m_K": {"a": 24, "b": 23, "c": 24}, "isotopically_pure_conductivity_W_per_m_K": 24, "conductivity_in_100_nm_grains_W_per_m_K": 10, "conductivity_by_axis_within_one_100_nm_grain_W_per_m_K": {"a": 9.9, "b": 11, "c": 9.8}, "frequency_below_which_heat_is_carried_in_100_nm_grains_cm-1": {"50%": 107, "90%": 248}, "percent_of_heat_by_the_lowest_three_branches_in_100_nm_grains": 63, "lattice_thermal_diffusivity_mm2_per_s": 8.4, "isochoric_heat_capacity_MJ_per_m3_K": 2.81, "heat_carriers": {"median_free_path_nm": 170, "median_speed_km_per_s": 3.8, "median_lifetime_ps": 41, "percent_of_heat_capacity_that_carries_half_the_heat": 0.56}, "frequency_below_which_heat_is_carried_cm-1": {"50%": 70, "90%": 209}, "percent_of_heat_by_frequency_cm-1": {"0 to 50": 31, "50 to 75": 23, "75 to 100": 19, "100 to 125": 8, "125 to 150": 2, "150 to 175": 1, "175 to 200": 3, "200 to 225": 5, "225 to 250": 3, "over 250": 4}, "percent_of_heat_by_branch": {"1": 29, "2": 35, "3": 18, "4": 1, "5": 0, "6": 0, "7 to 42": 15}, "modes_that_carry_the_most_heat": [{"branch": 2, "at": "q = (1/9, 0, 0)", "equivalent_wavevectors": 2, "frequency_cm-1": 27, "speed_km_per_s": 4.3, "lifetime_ps": 380, "percent_of_heat": 3.7}, {"branch": 3, "at": "q = (1/9, 0, 0)", "equivalent_wavevectors": 2, "frequency_cm-1": 46, "speed_km_per_s": 7.3, "lifetime_ps": 110, "percent_of_heat": 3.0}, {"branch": 2, "at": "q = (1/9, 1/7, 1/5)", "equivalent_wavevectors": 8, "frequency_cm-1": 54, "speed_km_per_s": 4.1, "lifetime_ps": 86, "percent_of_heat": 3.0}, {"branch": 1, "at": "q = (1/9, 1/7, 0)", "equivalent_wavevectors": 4, "frequency_cm-1": 42, "speed_km_per_s": 4.1, "lifetime_ps": 140, "percent_of_heat": 2.8}, {"branch": 2, "at": "q = (1/9, 1/7, 0)", "equivalent_wavevectors": 4, "frequency_cm-1": 43, "speed_km_per_s": 4.1, "lifetime_ps": 140, "percent_of_heat": 2.8}, {"branch": 2, "at": "q = (0, 1/7, 0)", "equivalent_wavevectors": 2, "frequency_cm-1": 34, "speed_km_per_s": 4.3, "lifetime_ps": 200, "percent_of_heat": 2.7}, {"branch": 2, "at": "q = (0, 0, 1/5)", "equivalent_wavevectors": 2, "frequency_cm-1": 34, "speed_km_per_s": 4.2, "lifetime_ps": 200, "percent_of_heat": 2.7}, {"branch": 1, "at": "q = (0, 0, 1/5)", "equivalent_wavevectors": 2, "frequency_cm-1": 33, "speed_km_per_s": 4.1, "lifetime_ps": 200, "percent_of_heat": 2.6}], "heat_capacity_weighted_anharmonic_linewidth_percent_of_frequency": 1.1, "cubic_forces_at_classical_thermal_displacements_percent_of_harmonic": 16, "four_phonon_percent_of_heat_carrying_phonons_scattering": 5, "tunnelling_percent_of_conductivity": 1}, "structure": {"cell": {"a": 5.943, "b": 6.125, "c": 8.505}, "sites": [["Zn", "4e", 0, 0.25, 0.6229], ["Sc", "4a", 0, 0, 0], ["Cr", "4c", 0.25, 0.25, 0.25], ["O", "8h", 0, 0.0257, 0.2467], ["O", "8i", 0.2356, 0.25, 0.0149]], "relaxed_in": "r²SCAN+U (U = 1 eV on Cr)", "starting_structure": "a calculated one from the Alexandria database"}, "ground_state": {"method": "r²SCAN+U", "program": "dft", "energy_above_hull_meV_per_atom": 35, "magnetic_order": "antiferromagnetic"}, "notes_on_the_results": {"notes": ["The conductivity would be 5% higher without four-phonon scattering, and unchanged in the relaxation-time approximation.", "Our own correction for the longest sound waves, which phono3py's mesh samples poorly, gives 16% of the conductivity.", "The grains' walls are taken to scatter every phonon. The conductivity in grains includes 0.36 W/(m K) of tunnelling, which was calculated again with the walls' scattering added to the modes' widths. The values by axis within one grain include tunnelling.", "By the fitted force constants, the lowest optical mode at Γ is 145 cm⁻¹, with 55% of its kinetic energy on Sc, 19% on Cr, 14% on Zn and 13% on O (13% on O1); and the lowest mode of the waves that double the cell, at q = (0, 1/2, 1/2), is 99 cm⁻¹, moving the atoms mostly along a, with 27% of its kinetic energy on Zn, 25% on Sc, 24% on O (13% on O2 and 11% on O1) and 24% on Cr. A mode can be low because its atoms are heavy, so these shares needn't show which atom is held most loosely.", "A separate calculation of its harmonic spectrum, by frozen waves, found no imaginary mode at its own wavevectors."]}, "run_times": {"this_property": ["Drawing of randomly displaced supercells: 3 s on 4 vCPUs (AMD EPYC).", "r²SCAN+U single point, 54 runs (spin-polarised): from 16 s (84 atoms, 4 k-points) to 74 s (140 atoms, 6 k-points) on 16 vCPUs (AMD EPYC), summing to 31 min.", "PBEsol+U single point (28 atoms, 36 k-points, spin-polarised): 20 s on 4 vCPUs (AMD EPYC).", "PBEsol+U single point (28 atoms, 144 k-points, spin-polarised): 17 s on 16 vCPUs (AMD EPYC).", "PBEsol+U relaxation (28 atoms, 36 k-points, spin-polarised, 6 steps): 15 s on 16 vCPUs (AMD EPYC).", "PBEsol+U single point with band energies, 3 runs (28 atoms, 144 k-points, spin-polarised): from 23 s (bands at 24 k-points) to 30 s (bands at 72 k-points) on 16 vCPUs (AMD EPYC), summing to 78 s.", "PBEsol+U DFPT permittivity and Born charges with their ground state (28 atoms, 72 k-points, further k-points of its own for the field's response, spin-polarised): 80 s on 16 vCPUs (AMD EPYC).", "phono3py and FourPhonon, phonon Boltzmann transport with three-phonon scattering and randomly sampled four-phonon processes, after a fit of force constants to given forces (14 atoms, 630 three-phonon q-points): 4.4 min on 16 vCPUs (Intel Xeon).", "Together these used 10 vCPU-hours."]}}